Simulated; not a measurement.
{"fragment": "H", "formula": "H", "covered_by": "O*, 20 in the cell, or 12.6 a nm²", "face": "Ru(0001)", "about": "Part of a network of reactions for the thermal atomic layer deposition of Ru on itself. The slab was cut from the crystal at rev-vdW-DF2's lattice (a = 2.711, c = 4.276 Å), and is 6.4 Å thick, with its lowest 50% of atoms held. In rev-vdW-DF2's tests of this slab with Cl, CO and an adatom, a finer k-mesh than the energies' moved an energy of adsorption by up to 0.01 eV (0.5%), a wider cell (where the site was the same) by 0.01 eV (0.6%), and more held layers by 0.07 eV (3.3%), where the percentages are of those energies' mean size.", "method": "Plane-wave PAW DFT in our DFT code. rev-vdW-DF2 made the structures and vibrations, from starts that learned potentials proposed, and r²SCAN+rVV10, optB88-vdW and RPBE are single points on those structures. optB88-vdW is close kin to rev-vdW-DF2, so their agreement shows little. RPBE has no dispersion, so it binds large fragments too weakly, to the slab and to each other. A star marks what is adsorbed. Energies are electronic, with no zero-point energy unless they say so. PET-MAD ran with D3 dispersion. The slab is Ru100, with its lowest 50 atoms held, in a cell of 1.59 nm² by 20 Å, with a dipole correction. Its k-mesh is 2×2 shifted for structures and 3×3 shifted for energies, which are extrapolated from a Gaussian smearing of 0.2 eV. Each energy had a search for lower electronic states. rev-vdW-DF2's also tested for a magnet, and the other methods have spin only where it found one. In a bond or a structure the slab's atoms are marked (s) and the layer's (l), and z is from the slab's highest atom under the layer alone. Atoms count as bonded within 1.22 times the sum of their covalent radii plus 0.1 Å, and hollows of different stacking aren't told apart. Wavenumbers are with the slab held still, so by the reduced mass the stretch of a bond to one of its atoms is too low, by up to about half where that atom is much the lighter. The layer is held still too, so the stretch of a heavy atom's bond to one of its light atoms can be several times too low. The layer's copies are spectators, and whatever the equation names is added to them. Every structure has that same count, which stay whole on the slab but are arranged anew, and its energy is taken against the layer alone, as its own search arranged it, which needn't be the lowest way. What is added can squeeze the spectators into the rest of a small cell, which can cost more than on a wide face at this coverage. Only a metal atom that is added, bare or in a complex, may bond to spectators, and not if one of its ligands is their like. Any other bond to one counts as another species, and so as another step. Whether such a layer would form, or last at a process's temperature, isn't tested here.", "the_layer_alone_in_rev-vdW-DF2": {"copies_by_their_bonds": {"O to 3 Ru": 20}}, "known_errors": ["Against 9 binding energies of H, O and small molecules on Ru, Rh and Ir, derived from measurements, the mean absolute error was 0.33 eV (29% of the mean size) in rev-vdW-DF2, 0.49 (43%) in r²SCAN+rVV10, 0.33 (29%) in optB88-vdW and 0.29 (25%) in RPBE. In rev-vdW-DF2, all of them were too strong. RPBE's error is mostly that of NH₃ and two alkanes, which it binds too weakly or not at all. In rev-vdW-DF2, 7 differences between them of over 0.2 eV (0.61 on average) were 25% off, and 100% had the right sign. So rev-vdW-DF2 missed our pass mark (0.2 eV and 25%, with differences under 50% off and 85% right in sign). Trends between faces are barely tested. No measured case had a halogen, a precursor or a large ligand, or was on Mo or a compound.", "That check is of clean faces. Among spectators only two values were checked, water's binding among O on Ru and CO's barrier to burning among O on Rh (with 0.44 of a layer, against the measured 0.5), and the mean absolute error was 0.18 eV (20% of the mean size) in rev-vdW-DF2, 0.33 (37%) in r²SCAN+rVV10, 0.18 (21%) in optB88-vdW and 0.27 (30%) in RPBE. These are too few for a pass.", "A lower arrangement may exist. A fragment that is no step's reactant has seldom had such a start.", "Of 161 random states and tops on covered faces, a search twice as long from another seed found one lower by over 0.1 eV for 29 (18%), by 1.12 eV at most, and only a higher one for 25. It found one for 1 of the 2 that had none.", "In 14 random cases with no spin in the narrower cells, VASP's r²SCAN+rVV10 gave the saddles' heights over their two ends within 0.008 eV of this program's on average (1.0% of their mean size), and 0.04 eV at worst."], "search": "The learned potential PET-MAD relaxed 73 starts, and then 32 changes to the lowest. Some were set aside, as it bonded to a spectator (11 starts). Another learned potential relaxed the lowest again. DFT relaxed 4 of the proposed structures.", "reaction": "0.5 H2(g) → H*", "its_energy_eV": {"covered": {"rev-vdW-DF2": -0.11, "r²SCAN+rVV10": -0.24, "optB88-vdW": -0.05, "RPBE": 0.06, "range": "0.30 eV, 261% of their mean size (0.19 eV without RPBE)", "signs": "differ, but only by RPBE's"}, "clean": {"rev-vdW-DF2": -0.62, "r²SCAN+rVV10": -0.73, "optB88-vdW": -0.56, "RPBE": -0.47}}, "rise_from_the_clean_face_eV": {"rev-vdW-DF2": 0.51, "r²SCAN+rVV10": 0.49, "optB88-vdW": 0.51, "RPBE": 0.53, "range": "0.04 eV, 8% of their mean size (0.02 eV without RPBE)", "signs": "agree"}, "in_rev-vdW-DF2": {"bonded": "H to 3 Ru", "bonded_on_the_clean_face": "H to 3 Ru", "bonds_to_the_slab_Å": {"H1–Ru(s)": [1.85, 1.86, 1.87]}, "bader_charge_e": -0.15, "work_function_eV": {"the_layer_alone": 6.58, "with_it": 6.54}, "wavenumbers_cm-1": "813 848 1224", "to_the_nearest_spectators_Å": ["H1–O(l) 2.69", "H1–O(l) 2.70", "H1–O(l) 2.70"], "structure_Å": "H1 0.00 0.00 0.91; Ru(s) -1.38 -0.80 -0.07; Ru(s) 1.35 -0.78 -0.08; Ru(s) 0.00 1.58 -0.07; O(l) 1.34 -2.31 1.19; O(l) -1.36 -2.31 1.21; O(l) 2.69 0.00 1.15"}, "notes": ["Some of the clean face's values are from a cell of another width."], "run_times": ["a search for a fragment's layers with the learned potential PET-MAD (137 atoms): 3,325 s on 16 vCPUs (AMD EPYC).", "anneals by molecular dynamics, and relaxations with a learned potential, and not DFT (120 atoms): 138 s on one shared H100.", "relaxations with a learned potential, and not DFT, 2 runs (120 to 121 atoms): 1 s each on one shared H100.", "rev-vdW-DF2 relaxation of a slab in our DFT code, 8 runs (120 to 121 atoms): 88 to 189 s each on 16 vCPUs (AMD EPYC, Intel Xeon).", "rev-vdW-DF2 single point on a slab in our DFT code, with a search for lower electronic states, 4 runs (120 to 121 atoms): 42 to 2,470 s each on 16 vCPUs (AMD EPYC, Intel Xeon).", "a search for a fragment's poses with the learned potential PET-MAD (101 atoms): 45 s on 16 vCPUs (AMD EPYC).", "a search for a fragment's poses among spectators with the learned potential PET-MAD (121 atoms): 175 s on 16 vCPUs (Intel Xeon).", "r²SCAN+rVV10 single point on a slab in our DFT code, with a search for lower electronic states, 2 runs (120 to 121 atoms): 372 to 468 s each on 16 vCPUs (AMD EPYC, Intel Xeon).", "optB88-vdW single point on a slab in our DFT code, with a search for lower electronic states, 2 runs (120 to 121 atoms): 92 to 115 s each on 16 vCPUs (AMD EPYC, Intel Xeon).", "RPBE single point on a slab in our DFT code, with a search for lower electronic states, 2 runs (120 to 121 atoms): 89 to 104 s each on 16 vCPUs (AMD EPYC).", "rev-vdW-DF2 force constants of an adsorbate by finite differences in our DFT code (121 atoms): 160 s on 16 vCPUs (AMD EPYC)."]}